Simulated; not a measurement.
{"material": "Mo on CdS(10-10)", "family": "semiconductors under one contact", "design": {"semiconductor": "CdS", "face": "(10-10)", "contact": "Mo"}, "name": "Mo on CdS(10-10)", "semiconductor": "CdS", "semiconductor_face": "(10-10)", "contact": "Mo", "contact_structure": "bcc", "contact_space_group": "Im-3m", "spin": "none, so any magnetic order is left out", "terminating_element": null, "segregated_element": null, "method": "Periodic cells of alternating semiconductor and contact, each with two interfaces and its own orientation of the contact, which takes the strain. The learned potential PET-MAD chose each cell's endings and arrangement. Our DFT code then relaxed all but the semiconductor's middle in r²SCAN (PAW, 480 eV). A barrier joins r²SCAN's Fermi level to the bulk's HSE06 band edges through the electrostatic potential in that middle, with spin–orbit coupling in the valence edge. It and the interface energy are means of the cell's two interfaces. The interface energy is against the bulk semiconductor and the strained contact, whose strain energy is the learned potential's, at the chemical potentials given, which are in the middle of any range that is left free, and against the pure element for any added atoms. That with no reservoir has each cell at the potentials that favour it least, of those that the two crystals allow. A relaxation has settled once its forces are under 0.12 eV/Å and the next step promises under 0.03 eV, or once they are under 0.35 eV/Å and two steps have gained under 0.03 eV.", "check_against_measurements": {"summary": "The calculated electron barriers were compared with 84 published values, for cleanly laid metals and a few silicides on 16 semiconductors, and their difference between two semiconductors under one contact was 0.42 eV off (root mean square), or 0.38 eV without two partly finished cases. Diamond, SiC, GaN and ZnO were then set aside, as their barriers had been 0.6 to 1.2 eV off in separate checks of changing the contact, and on the other eleven it was 0.30 eV off, against 0.58 eV for predicting none, with barriers that were 0.16 eV too low on average, and nearly 0.4 eV on ZnS, ZnTe and CdTe. The difference between two contacts on one III–V crystal was worse than predicting none, and so was that between two nitrides or other such compounds on Si or Ge. On Ge, counting a later comparison, six of the seven contacts that were calculated under 0.35 eV measure 0.49 to 0.60. The ordered alloys, InAs, GaSb, AlSb, AlP, BP, BAs, BeTe, CdSe, the polar faces of CdS, compound contacts on any of these but Si and Ge, hole barriers, interface energies and the effect of changing the face are unchecked.", "properties": {"electron barrier": {"bar": "missed, with an error in a change of 0.42 eV, against a bar of 0.40 and 1.50 for predicting no change, once two partly finished cases are counted", "least_change_taken_as_resolved": "0.45 eV"}}, "failed": {"a barrier's change between two contacts on one III–V crystal": "an error in a change of 0.22 eV, against a bar of 0.40 and 0.17 for predicting no change", "a barrier's change between two nitrides or other such compounds on Si or Ge": "an error in a change of 0.36 eV, against a bar of 0.40 and 0.26 for predicting no change"}}, "notes": ["every interface is clean and at 0 K; the search lets the outer 3 to 4 Å of each crystal mix, which for a reactive metal can take up most or all of the contact, as that may be only 11 Å thick", "the search is short and can miss the lowest arrangement, and the barriers have no image lowering or band bending", "the k-mesh is shifted to leave out the zone's centre, so states at a band's very edge aren't sampled; a negative barrier means that the Fermi level lies in the band, and its size is rough", "VASP supplied the band edges' small steps from the k-mesh to the true extrema, and the spin–orbit shift"], "caution": "Some of these results are doubtful; see the notes after them.", "electron_barrier_eV": 0.03, "hole_barrier_eV": 2.14, "hse06_band_gap_eV": 2.16, "interface_energy_J_per_m2": 0.86, "interface_energy_with_no_reservoir_J_per_m2": 1.51, "values_are": "means over the cells", "cells_without_a_result": 0, "barrier_standard_error_eV": 0.19, "barrier_standard_error_is": "from the difference between a cell's two interfaces", "chemical_potentials_against_the_elements_eV": {"Cd": -0.81, "S": -0.81, "Mo": 0.0}, "cells": [{"contact_face": "(110)", "contact_strains_percent": [4.0, -3.2], "area_angstrom2": 84.8, "formula": "Cd34Mo72S42", "electron_barrier_eV": 0.04, "hole_barrier_eV": 2.13, "interface_energy_J_per_m2": 0.8, "rough_electron_barriers_at_the_semiconductors_upper_and_lower_faces_from_the_field_in_its_middle_eV": [0.11, -0.03], "depth_of_the_deepest_atom_whose_bonding_differs_from_the_bulks_angstrom": 4.1, "k_mesh": [4, 4, 1], "largest_force_eV_per_angstrom": 0.054, "relaxation_settled": true, "thickest_mixed_layer_angstrom": 0.0, "contact_atoms": 72, "contact_atoms_over_3.6_angstrom_from_the_semiconductors": 48, "structure_from_the_learned_potential": {"lattice_angstrom": [[4.17, 6.778, 0.0], [-8.341, 6.778, 0.0], [2.634, -0.945, 35.743]], "species": ["Mo", "Mo", "Mo", "Mo", "Mo", "Mo", "Mo", "Mo", "Mo", "Mo", "Mo", "Mo", "Mo", "Mo", "Mo", "Mo", "Mo", "Mo", "Mo", "Mo", "Mo", "Mo", "Mo", "Mo", "S", "S", "S", "S", "S", "S", "Cd", "Cd", "Cd", "S", "S", "S", "Cd", "Cd", "Cd", "S", "Cd", "S", "Cd", "S", "Cd", "S", "Cd", "S", "Cd", "S", "Cd", "S", "Cd", "S", "Cd", "S", "Cd", "S", "Cd", "S", "Cd", "S", "Cd", "S", "Cd", "S", "Cd", "S", "Cd", "S", "Cd", "S", "Cd", "S", "Cd", "S", "Cd", "S", "Cd", "S", "Cd", "S", "Cd", "S", "Cd", "S", "Cd", "S", "S", "S", "Cd", "Cd", "Cd", "Cd", "S", "S", "S", "S", "S", "S", "Mo", "Mo", "Mo", "Mo", "Mo", "Mo", "Mo", "Mo", "Mo", "Mo", "Mo", "Mo", "Mo", "Mo", "Mo", "Mo", "Mo", "Mo", "Mo", "Mo", "Mo", "Mo", "Mo", "Mo", "Mo", "Mo", "Mo", "Mo", "Mo", "Mo", "Mo", "Mo", "Mo", "Mo", "Mo", "Mo", "Mo", "Mo", "Mo", "Mo", "Mo", "Mo", "Mo", "Mo", "Mo", "Mo", "Mo", "Mo"], "cartesian_positions_angstrom": [[-0.366, 9.092, -14.518], [-5.848, 10.173, -14.512], [1.076, 6.224, -14.504], [-5.952, 5.158, -14.513], [-3.112, 9.628, -14.491], [-0.363, 3.979, -14.477], [-4.518, 12.48, -14.478], [-3.098, 4.576, -14.464], [-7.328, 7.935, -14.464], [-4.468, 7.39, -14.451], [-1.751, 1.755, -14.451], [-1.714, 6.795, -14.436], [-1.008, 10.54, -12.427], [1.714, 4.77, -12.397], [0.353, 7.655, -12.369], [0.391, 2.594, -12.372], [-5.244, 8.773, -12.319], [-3.876, 5.954, -12.318], [-6.561, 6.558, -12.299], [-2.449, 3.082, -12.216], [-1.028, 5.466, -12.194], [-3.819, 11.056, -12.179], [3.084, 7.054, -12.066], [-2.377, 8.282, -12.047], [-0.318, 9.17, -10.594], [1.094, 6.194, -10.572], [-1.03, 2.187, -10.484], [-3.839, 9.365, -10.446], [-3.83, 12.759, -10.433], [-2.42, 6.413, -10.46], [-5.344, 5.145, -9.941], [1.758, 3.073, -9.945], [1.971, 6.586, -7.969], [-1.944, 11.095, -7.698], [-2.126, 4.047, -7.917], [2.034, 4.044, -7.707], [-2.091, 6.496, -7.753], [-6.304, 6.74, -7.186], [-4.044, 3.3, -6.563], [-0.033, 7.523, -6.701], [-4.103, 10.216, -6.635], [-4.075, 7.662, -6.648], [-0.177, 3.388, -6.569], [-0.2, 0.799, -6.669], [0.0, 6.781, -4.214], [0.0, 4.226, -4.214], [-4.17, 6.781, -4.214], [-4.17, 4.226, -4.214], [0.0, 0.003, -4.214], [-4.17, 11.004, -4.214], [-2.085, 3.392, -3.01], [2.085, 7.615, -3.01], [-2.085, 10.169, -3.01], [-2.085, 7.615, -3.01], [2.085, 3.392, -3.01], [-6.256, 7.615, -3.01], [2.085, 6.781, -0.602], [2.085, 4.226, -0.602], [-2.085, 6.781, -0.602], [-2.085, 4.226, -0.602], [-6.256, 6.781, -0.602], [-2.085, 11.004, -0.602], [0.0, 3.392, 0.602], [0.0, 0.837, 0.602], [-4.17, 3.392, 0.602], [0.0, 7.615, 0.602], [-4.17, 10.169, 0.602], [-4.17, 7.615, 0.602], [0.0, 0.003, 3.01], [-4.17, 11.004, 3.01], [0.0, 6.781, 3.01], [0.0, 4.226, 3.01], [-4.17, 6.781, 3.01], [-4.17, 4.226, 3.01], [2.085, 3.392, 4.214], [-6.256, 7.615, 4.214], [-2.085, 3.392, 4.214], [2.085, 7.615, 4.214], [-2.085, 10.169, 4.214], [-2.085, 7.615, 4.214], [-6.284, 6.772, 6.604], [-2.115, 10.988, 6.678], [2.19, 6.715, 6.572], [1.992, 4.161, 6.68], [-2.009, 6.685, 6.526], [-2.102, 4.16, 6.714], [-0.044, 2.988, 7.606], [-4.078, 7.656, 7.613], [0.041, 7.639, 7.648], [0.017, 0.566, 7.874], [-4.229, 3.406, 7.872], [-4.231, 10.216, 7.831], [-3.5, 7.337, 9.957], [-0.267, 7.222, 10.016], [-4.546, 10.276, 10.508], [-0.596, 10.241, 10.558], [2.289, 6.411, 10.572], [-1.647, 4.775, 10.576], [-6.12, 6.41, 10.615], [0.353, 2.3, 10.706], [-4.65, 12.048, 12.207], [-1.818, 11.473, 12.285], [-3.231, 4.163, 12.319], [2.447, 8.092, 12.319], [-6.132, 9.79, 12.327], [-1.887, 6.507, 12.33], [-3.289, 9.284, 12.322], [-7.358, 7.457, 12.374], [-0.502, 3.678, 12.421], [-0.504, 8.702, 12.432], [0.886, 5.872, 12.448], [-4.616, 6.993, 12.482], [-3.946, 10.656, 14.497], [1.638, 4.455, 14.51], [3.007, 6.741, 14.517], [-5.356, 8.414, 14.533], [-3.966, 5.58, 14.547], [-2.56, 2.785, 14.547], [0.24, 7.271, 14.554], [-1.177, 10.074, 14.574], [-2.556, 7.851, 14.609], [-6.758, 6.112, 14.592], [-1.207, 5.053, 14.618], [0.211, 2.204, 14.61], [-6.034, 9.828, 16.796], [-4.664, 12.074, 16.8], [0.921, 5.874, 16.791], [-1.873, 6.432, 16.791], [-7.432, 7.563, 16.786], [2.3, 8.122, 16.795], [-0.472, 8.702, 16.805], [-3.28, 9.25, 16.78], [-0.469, 3.613, 16.795], [-3.268, 4.166, 16.806], [-1.883, 11.518, 16.794], [-4.662, 6.993, 16.806], [1.599, 4.466, 19.036], [2.992, 6.717, 19.016], [0.209, 7.288, 19.025], [-2.578, 7.848, 19.034], [0.211, 2.191, 19.033], [-2.556, 2.768, 19.023], [-1.184, 10.101, 19.024], [-3.968, 10.673, 19.023], [-1.165, 5.025, 19.047], [-3.954, 5.59, 19.031], [-6.741, 6.139, 19.029], [-5.363, 8.413, 19.037]]}, "structure_relaxed_in_r2scan": {"lattice_angstrom": [[4.17, 6.778, 0.0], [-8.341, 6.778, 0.0], [2.534, -0.982, 35.669]], "species": ["Mo", "Mo", "Mo", "Mo", "Mo", "Mo", "Mo", "Mo", "Mo", "Mo", "Mo", "Mo", "Mo", "Mo", "Mo", "Mo", "Mo", "Mo", "Mo", "Mo", "Mo", "Mo", "Mo", "Mo", "S", "S", "S", "S", "S", "S", "Cd", "Cd", "Cd", "S", "S", "S", "Cd", "Cd", "Cd", "S", "Cd", "S", "Cd", "S", "Cd", "S", "Cd", "S", "Cd", "S", "Cd", "S", "Cd", "S", "Cd", "S", "Cd", "S", "Cd", "S", "Cd", "S", "Cd", "S", "Cd", "S", "Cd", "S", "Cd", "S", "Cd", "S", "Cd", "S", "Cd", "S", "Cd", "S", "Cd", "S", "Cd", "S", "Cd", "S", "Cd", "S", "Cd", "S", "S", "S", "Cd", "Cd", "Cd", "Cd", "S", "S", "S", "S", "S", "S", "Mo", "Mo", "Mo", "Mo", "Mo", "Mo", "Mo", "Mo", "Mo", "Mo", "Mo", "Mo", "Mo", "Mo", "Mo", "Mo", "Mo", "Mo", "Mo", "Mo", "Mo", "Mo", "Mo", "Mo", "Mo", "Mo", "Mo", "Mo", "Mo", "Mo", "Mo", "Mo", "Mo", "Mo", "Mo", "Mo", "Mo", "Mo", "Mo", "Mo", "Mo", "Mo", "Mo", "Mo", "Mo", "Mo", "Mo", "Mo"], "cartesian_positions_angstrom": [[-0.332, 9.108, -14.549], [-5.83, 10.171, -14.506], [1.083, 6.223, -14.536], [-5.939, 5.166, -14.501], [-3.079, 9.648, -14.479], [-0.349, 3.989, -14.464], [-4.508, 12.474, -14.476], [-3.068, 4.58, -14.457], [-7.336, 7.937, -14.44], [-4.417, 7.395, -14.442], [-1.743, 1.748, -14.429], [-1.682, 6.817, -14.422], [-0.94, 10.492, -12.438], [1.696, 4.826, -12.412], [0.381, 7.665, -12.337], [0.414, 2.618, -12.349], [-5.231, 8.777, -12.3], [-3.848, 5.941, -12.318], [-6.522, 6.554, -12.291], [-2.384, 3.09, -12.199], [-1.04, 5.48, -12.181], [-3.814, 11.064, -12.226], [3.09, 7.068, -12.065], [-2.352, 8.284, -12.05], [-0.34, 9.14, -10.563], [1.121, 6.21, -10.54], [-0.986, 2.184, -10.464], [-3.812, 9.389, -10.46], [-3.807, 12.757, -10.453], [-2.426, 6.42, -10.442], [-5.308, 5.176, -9.959], [1.811, 3.054, -9.935], [1.947, 6.627, -7.99], [-1.952, 11.128, -7.701], [-2.124, 4.072, -7.902], [2.038, 4.076, -7.689], [-2.116, 6.529, -7.739], [-6.321, 6.825, -7.377], [-4.07, 3.321, -6.592], [-0.05, 7.548, -6.677], [-4.09, 10.233, -6.66], [-4.106, 7.683, -6.624], [-0.165, 3.38, -6.586], [-0.21, 0.8, -6.659], [0.0, 6.781, -4.214], [0.0, 4.226, -4.214], [-4.17, 6.781, -4.214], [-4.17, 4.226, -4.214], [0.0, 0.003, -4.214], [-4.17, 11.004, -4.214], [-2.085, 3.392, -3.01], [2.085, 7.615, -3.01], [-2.085, 10.169, -3.01], [-2.085, 7.615, -3.01], [2.085, 3.392, -3.01], [-6.256, 7.615, -3.01], [2.085, 6.781, -0.602], [2.085, 4.226, -0.602], [-2.085, 6.781, -0.602], [-2.085, 4.226, -0.602], [-6.256, 6.781, -0.602], [-2.085, 11.004, -0.602], [0.0, 3.392, 0.602], [0.0, 0.837, 0.602], [-4.17, 3.392, 0.602], [0.0, 7.615, 0.602], [-4.17, 10.169, 0.602], [-4.17, 7.615, 0.602], [0.0, 0.003, 3.01], [-4.17, 11.004, 3.01], [0.0, 6.781, 3.01], [0.0, 4.226, 3.01], [-4.17, 6.781, 3.01], [-4.17, 4.226, 3.01], [2.085, 3.392, 4.214], [-6.256, 7.615, 4.214], [-2.085, 3.392, 4.214], [2.085, 7.615, 4.214], [-2.085, 10.169, 4.214], [-2.085, 7.615, 4.214], [-6.211, 6.849, 6.656], [-2.014, 11.062, 6.629], [2.199, 6.71, 6.582], [2.05, 4.159, 6.681], [-2.009, 6.701, 6.55], [-2.011, 4.167, 6.699], [0.037, 3.037, 7.776], [-4.021, 7.763, 7.656], [0.066, 7.65, 7.621], [0.031, 0.579, 7.851], [-4.15, 3.424, 7.857], [-4.121, 10.345, 7.843], [-3.385, 7.454, 10.02], [-0.296, 7.182, 9.999], [-4.045, 10.551, 10.552], [-0.567, 10.226, 10.471], [2.336, 6.52, 10.601], [-1.722, 4.694, 10.526], [-6.093, 6.461, 10.5], [0.777, 2.568, 10.526], [-4.762, 12.068, 12.32], [-2.018, 11.409, 12.051], [-3.316, 4.136, 12.316], [2.231, 8.098, 12.436], [-6.067, 9.821, 12.34], [-1.933, 6.402, 12.305], [-3.429, 9.185, 12.46], [-7.454, 7.508, 12.184], [-0.532, 3.549, 12.275], [-0.63, 8.712, 12.382], [0.82, 5.855, 12.409], [-4.736, 6.958, 12.428], [-4.012, 10.622, 14.574], [1.528, 4.42, 14.503], [2.919, 6.722, 14.528], [-5.492, 8.357, 14.516], [-4.077, 5.531, 14.505], [-2.655, 2.768, 14.536], [0.143, 7.24, 14.542], [-1.271, 10.049, 14.538], [-2.639, 7.79, 14.603], [-6.844, 6.089, 14.521], [-1.282, 5.005, 14.566], [0.145, 2.17, 14.558], [-6.119, 9.791, 16.759], [-4.744, 12.045, 16.769], [0.836, 5.842, 16.746], [-1.96, 6.393, 16.746], [-7.526, 7.526, 16.744], [2.222, 8.104, 16.764], [-0.566, 8.665, 16.774], [-3.364, 9.205, 16.761], [-0.548, 3.581, 16.747], [-3.353, 4.143, 16.759], [-1.957, 11.492, 16.758], [-4.75, 6.959, 16.758], [1.509, 4.427, 18.974], [2.91, 6.685, 18.968], [0.135, 7.253, 18.972], [-2.658, 7.805, 18.993], [0.137, 2.157, 18.98], [-2.638, 2.745, 18.957], [-1.264, 10.063, 18.961], [-4.044, 10.633, 18.97], [-1.236, 4.986, 18.99], [-4.037, 5.568, 18.99], [-6.818, 6.101, 18.983], [-5.462, 8.381, 18.977]]}}, {"contact_face": "(110)", "contact_strains_percent": [3.1, -2.4], "area_angstrom2": 56.5, "formula": "Cd21Mo48S27", "electron_barrier_eV": 0.02, "hole_barrier_eV": 2.15, "interface_energy_J_per_m2": 0.92, "rough_electron_barriers_at_the_semiconductors_upper_and_lower_faces_from_the_field_in_its_middle_eV": [0.39, -0.36], "depth_of_the_deepest_atom_whose_bonding_differs_from_the_bulks_angstrom": 4.9, "k_mesh": [4, 4, 1], "largest_force_eV_per_angstrom": 0.076, "relaxation_settled": true, "thickest_mixed_layer_angstrom": 0.0, "contact_atoms": 48, "contact_atoms_over_3.6_angstrom_from_the_semiconductors": 32, "structure_from_the_learned_potential": {"lattice_angstrom": [[0.0, 6.778, 0.0], [-8.341, 0.0, 0.0], [0.621, -1.529, 34.937]], "species": ["Mo", "Mo", "Mo", "Mo", "Mo", "Mo", "Mo", "Mo", "Mo", "Mo", "Mo", "Mo", "Mo", "Mo", "Mo", "Mo", "S", "S", "S", "S", "Cd", "S", "Cd", "Cd", "S", "Cd", "S", "Cd", "S", "Cd", "S", "Cd", "S", "Cd", "S", "Cd", "S", "Cd", "S", "Cd", "S", "Cd", "S", "Cd", "S", "Cd", "S", "Cd", "S", "Cd", "S", "Cd", "S", "Cd", "S", "Cd", "S", "Cd", "S", "Cd", "S", "S", "S", "S", "Mo", "Mo", "Mo", "Mo", "Mo", "Mo", "Mo", "Mo", "Mo", "Mo", "Mo", "Mo", "Mo", "Mo", "Mo", "Mo", "Mo", "Mo", "Mo", "Mo", "Mo", "Mo", "Mo", "Mo", "Mo", "Mo", "Mo", "Mo", "Mo", "Mo", "Mo", "Mo"], "cartesian_positions_angstrom": [[-7.947, 2.54, -13.832], [-1.634, 4.191, -13.827], [-2.759, 1.649, -13.775], [-4.764, 3.386, -13.76], [-3.769, 5.919, -13.725], [-0.622, 6.749, -13.721], [-5.858, 0.804, -13.712], [-6.884, 5.078, -13.678], [-2.189, 6.2, -11.644], [-3.193, 3.834, -11.63], [-6.346, 2.89, -11.624], [-1.252, 2.127, -11.577], [-7.436, 0.517, -11.55], [-0.114, 4.58, -11.48], [-4.309, 1.258, -11.411], [-5.389, 5.489, -11.363], [-7.959, 2.549, -9.888], [-2.424, 0.937, -9.839], [-4.764, 3.449, -9.863], [-7.316, 5.778, -9.72], [-5.159, 0.275, -8.836], [-1.992, 4.286, -7.891], [-1.777, 6.716, -7.412], [-8.669, 3.159, -6.479], [-7.97, 0.814, -6.592], [-3.727, 3.281, -6.5], [-4.105, 0.807, -6.632], [-4.17, 0.003, -4.214], [-4.17, 4.226, -4.214], [-8.341, 0.003, -4.214], [-8.341, 4.226, -4.214], [-6.256, 3.392, -3.01], [-6.256, 0.837, -3.01], [-2.085, 3.392, -3.01], [-2.085, 0.837, -3.01], [-2.085, 0.003, -0.602], [-2.085, 4.226, -0.602], [-6.256, 0.003, -0.602], [-6.256, 4.226, -0.602], [-4.17, 3.392, 0.602], [-4.17, 0.837, 0.602], [-8.341, 3.392, 0.602], [-8.341, 0.837, 0.602], [-8.341, 0.003, 3.01], [-8.341, 4.226, 3.01], [-4.17, 0.003, 3.01], [-4.17, 4.226, 3.01], [-2.085, 3.392, 4.214], [-2.085, 0.837, 4.214], [-6.256, 3.392, 4.214], [-6.256, 0.837, 4.214], [-6.122, -0.015, 6.608], [-6.256, 4.198, 6.647], [-2.22, -0.016, 6.574], [-2.1, 4.193, 6.685], [-4.192, 3.203, 7.724], [-0.01, 0.773, 7.628], [-8.337, 3.307, 7.75], [-4.156, 0.738, 7.895], [-0.371, 0.044, 9.916], [-8.06, 3.812, 10.387], [-4.776, 4.665, 10.38], [-2.564, 2.094, 10.599], [-5.81, 1.328, 10.594], [-6.225, 3.461, 11.981], [-3.185, 4.316, 12.156], [-0.897, 2.702, 12.212], [-5.219, 6.141, 12.213], [-0.049, 5.276, 12.285], [-2.086, 0.147, 12.297], [-4.166, 1.769, 12.344], [-7.346, 0.955, 12.379], [-4.666, 3.97, 14.389], [-6.756, 5.608, 14.416], [-3.654, 6.458, 14.428], [-1.543, 4.776, 14.447], [-7.791, 3.122, 14.494], [-0.595, 0.57, 14.49], [-2.603, 2.274, 14.504], [-5.775, 1.434, 14.509], [-2.094, 0.132, 16.698], [-3.147, 4.386, 16.702], [-4.172, 1.838, 16.693], [-5.22, 6.061, 16.692], [-6.261, 3.542, 16.704], [-7.294, 0.978, 16.708], [-0.01, 5.229, 16.693], [-1.042, 2.688, 16.705], [-3.661, 6.496, 18.957], [-4.701, 3.958, 18.946], [-5.744, 1.417, 18.946], [-6.773, 5.634, 18.953], [-7.826, 3.127, 18.927], [-0.53, 0.545, 18.931], [-1.578, 4.802, 18.935], [-2.62, 2.262, 18.942]]}, "structure_relaxed_in_r2scan": {"lattice_angstrom": [[0.0, 6.778, 0.0], [-8.341, 0.0, 0.0], [0.624, -1.521, 34.959]], "species": ["Mo", "Mo", "Mo", "Mo", "Mo", "Mo", "Mo", "Mo", "Mo", "Mo", "Mo", "Mo", "Mo", "Mo", "Mo", "Mo", "S", "S", "S", "S", "Cd", "S", "Cd", "Cd", "S", "Cd", "S", "Cd", "S", "Cd", "S", "Cd", "S", "Cd", "S", "Cd", "S", "Cd", "S", "Cd", "S", "Cd", "S", "Cd", "S", "Cd", "S", "Cd", "S", "Cd", "S", "Cd", "S", "Cd", "S", "Cd", "S", "Cd", "S", "Cd", "S", "S", "S", "S", "Mo", "Mo", "Mo", "Mo", "Mo", "Mo", "Mo", "Mo", "Mo", "Mo", "Mo", "Mo", "Mo", "Mo", "Mo", "Mo", "Mo", "Mo", "Mo", "Mo", "Mo", "Mo", "Mo", "Mo", "Mo", "Mo", "Mo", "Mo", "Mo", "Mo", "Mo", "Mo"], "cartesian_positions_angstrom": [[-7.957, 2.538, -13.845], [-1.635, 4.188, -13.855], [-2.755, 1.658, -13.81], [-4.766, 3.383, -13.79], [-3.773, 5.93, -13.744], [-0.629, 6.744, -13.741], [-5.862, 0.796, -13.728], [-6.888, 5.047, -13.7], [-2.191, 6.208, -11.651], [-3.19, 3.828, -11.673], [-6.365, 2.859, -11.63], [-1.246, 2.094, -11.578], [-7.427, 0.493, -11.584], [-0.146, 4.581, -11.466], [-4.291, 1.246, -11.45], [-5.379, 5.474, -11.39], [-7.974, 2.578, -9.879], [-2.444, 0.946, -9.82], [-4.747, 3.501, -9.874], [-7.286, 5.749, -9.734], [-5.204, 0.394, -8.886], [-1.988, 4.297, -7.873], [-1.792, 6.746, -7.446], [-8.643, 3.164, -6.502], [-7.973, 0.814, -6.58], [-3.742, 3.285, -6.518], [-4.125, 0.817, -6.626], [-4.17, 0.003, -4.214], [-4.17, 4.226, -4.214], [-8.341, 0.003, -4.214], [-8.341, 4.226, -4.214], [-6.256, 3.392, -3.01], [-6.256, 0.837, -3.01], [-2.085, 3.392, -3.01], [-2.085, 0.837, -3.01], [-2.085, 0.003, -0.602], [-2.085, 4.226, -0.602], [-6.256, 0.003, -0.602], [-6.256, 4.226, -0.602], [-4.17, 3.392, 0.602], [-4.17, 0.837, 0.602], [-8.341, 3.392, 0.602], [-8.341, 0.837, 0.602], [-8.341, 0.003, 3.01], [-8.341, 4.226, 3.01], [-4.17, 0.003, 3.01], [-4.17, 4.226, 3.01], [-2.085, 3.392, 4.214], [-2.085, 0.837, 4.214], [-6.256, 3.392, 4.214], [-6.256, 0.837, 4.214], [-6.132, -0.021, 6.618], [-6.264, 4.195, 6.644], [-2.207, -0.022, 6.59], [-2.116, 4.19, 6.682], [-4.21, 3.226, 7.789], [-0.009, 0.774, 7.618], [-8.349, 3.311, 7.782], [-4.159, 0.748, 7.873], [-0.296, -0.001, 9.921], [-8.087, 3.804, 10.399], [-4.732, 4.627, 10.415], [-2.492, 1.842, 10.538], [-5.804, 1.346, 10.584], [-6.269, 3.462, 12.05], [-3.151, 4.386, 12.225], [-0.985, 2.709, 12.219], [-5.222, 6.147, 12.232], [-0.04, 5.265, 12.294], [-2.068, 0.144, 12.302], [-4.13, 1.807, 12.296], [-7.324, 0.95, 12.355], [-4.652, 3.966, 14.396], [-6.751, 5.605, 14.41], [-3.653, 6.494, 14.44], [-1.536, 4.782, 14.461], [-7.785, 3.116, 14.489], [-0.577, 0.576, 14.51], [-2.594, 2.265, 14.52], [-5.763, 1.44, 14.51], [-2.088, 0.144, 16.704], [-3.136, 4.395, 16.705], [-4.169, 1.856, 16.693], [-5.221, 6.069, 16.682], [-6.258, 3.543, 16.701], [-7.29, 0.975, 16.712], [-0.0, 5.222, 16.691], [-1.042, 2.702, 16.721], [-3.658, 6.508, 18.955], [-4.703, 3.966, 18.953], [-5.744, 1.412, 18.949], [-6.766, 5.643, 18.969], [-7.831, 3.126, 18.94], [-0.525, 0.553, 18.922], [-1.582, 4.809, 18.942], [-2.618, 2.281, 18.942]]}}], "notes_on_the_results": {"notes": ["in cells 1 and 2 the two interfaces together are rich in the semiconductor's anions, as the search could choose among a face's endings and add atoms; a real contact with fewer to draw on could have another barrier", "at electron barriers under 0.18 eV the Fermi level is inside r²SCAN's own conduction band, whose electrons may hold the barrier up", "the search could add or remove atoms at the chemical potentials given, as if from a reservoir, and the interface energy includes what that gained; had the two crystals been their only source, with pure elements left over, the same cells would give 1.51 J/m², or less if those elements reacted in turn", "the calculated gap is 0.2 to 0.4 eV narrower than the measured one"]}, "run_times": ["structure search with the learned potential PET-MAD, 3 runs (96 to 156 atoms): 430 to 962 s each on 16 vCPUs (AMD EPYC).", "r²SCAN relaxation in our DFT code, 2 runs (96 to 148 atoms): 445 to 986 s each on 16 vCPUs (AMD EPYC, Intel Xeon).", "r²SCAN single point in our DFT code (148 atoms): 858 s on 16 vCPUs (AMD EPYC).", "r²SCAN single point in our DFT code (96 atoms): 99 s on 16 vCPUs (AMD EPYC)."]}